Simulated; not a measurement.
{"formula": "Ba2SrPt2", "space_group": "C2/m", "property": "orbital make-up of the electronic states", "method": {"name": "r²SCAN, with Löwdin's projections of the states", "program": "our DFT code", "known_error": "In our tests on 61 crystals, our DFT code and VASP agreed within 0.05 eV on a centre and 1 point on a share nine times in ten, but another choice of orbitals often changes a share by 10 to 60% of itself, and typically moves a centre by 0.1 eV, or by 0.3 for an early metal's d and 0.7 for a metal's p."}, "notes": ["Our DFT code projects the states on free atoms' orbitals, made orthogonal by Löwdin's method, and our own script averages over energy, so counts and shares are approximate.", "A shell's centre is the mean energy of the middle 80% of its filled states, over all its element's atoms, and its marks are the means around their 10% and 90% points. Its count includes its share of the bonds, so a formally empty shell has one too.", "Energies are from the Fermi level, and states are counted down to −12 eV, or −17 for Ba 5p. A shell may have gaps between its marks, so its centre is a mean and needn't be a level. Weight in a distant band can pull a mark far out, and the centre too.", "Densities of states are of both spins, and are converged to about 5%, except beside narrow peaks and in dips. Those at the Fermi level are averaged over about 0.1 eV, so beside a steep edge they take in its tail.", "The rest of the states lies in shells that aren't named, such as most elements' outer s, or in no orbital, as between the atoms. Most metals' empty p shells aren't projected on, so their neighbours' counts and shares take in part of that weight.", "The empty d shells of Ba and Sr are projected on for the shares, and not for the counts.", "The d shells of Ba and Sr are wide enough to take in part of the neighbours' states, so their weight at the Fermi level can be too high.", "These states are calculated without spin–orbit coupling, which would split Ba 5p and Pt 5d."], "values": {"filled_shells": {"Ba 5p": {"electrons_per_atom": 6.0, "centre_eV": -13.89, "lower_mark_eV": -14.2, "upper_mark_eV": -13.6}, "Pt 5d": {"electrons_per_atom": 9.5, "centre_eV": -2.61, "lower_mark_eV": -3.3, "upper_mark_eV": -1.9}}, "states_at_the_fermi_level_per_eV_per_atom": 0.41, "mean_states_per_eV_per_atom_in_ranges_from_the_fermi_level": {"−1.5 to 0 eV": 0.42, "−0.3 to 0 eV": 0.51, "0 to 0.3 eV": 0.35, "0 to 1.5 eV": 0.73}, "shares_at_the_fermi_level_percent": {"Ba 5d": 42, "Sr 4d": 18, "Pt 5d": 8, "the rest": 32}, "states_at_the_fermi_level_per_eV_per_atom_of_its_element": {"Ba 5d": 0.42, "Sr 4d": 0.37, "Pt 5d": 0.084}}, "structure": {"cell": {"a": 12.016, "b": 4.228, "c": 7.458, "beta": 114.11}, "sites": [["Ba", "4i", 0.1774, 0, 0.6581], ["Sr", "2a", 0, 0, 0], ["Pt", "4i", 0.4605, 0, 0.661]], "relaxed_in": "r²SCAN", "starting_structure": "a calculated one from the Alexandria database"}, "ground_state": {"method": "r²SCAN", "program": "our DFT code", "energy_above_hull_meV_per_atom": 59, "magnetic_order": "none"}, "notes_on_the_results": {"notes": ["Within 1.5 eV of the Fermi level the density of states, per eV and atom and averaged over about 0.1 eV, is highest (1.03) at the upper end of that range. Within 1.5 eV of the Fermi level it is lowest (0.11) at −1.00 eV."]}, "run_times": {"this_property": ["Our DFT code, r²SCAN single point with density of states, 4 runs (5 atoms, 2,890-point k-mesh for the density of states, spin-polarised): from 72 s (405 k-points) to 2.4 min (1,568 k-points) on 16 vCPUs (AMD EPYC), summing to 7.3 min.", "Of these, the runs added for the analysis of the shells (methods run: r²SCAN) used 58 vCPU-minutes.", "Of these, the runs added for the analysis of the Fermi level (methods run: r²SCAN) used 59 vCPU-minutes.", "A calculation may also rest on runs that weren't added for it."]}}